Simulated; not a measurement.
{"formula": "Mg5ZnO6", "space_group": "C2/m", "property": "point defect", "of": {"defect": "F on O's site", "site": ["O", "8j", 0.2472, 0.1687, 0.2479]}, "method": {"name": "HSE06 supercell at one k-point, with the atoms held where r²SCAN left them after a search in PBEsol, and corrected for its size", "program": "VASP 6.6.1, with our DFT code for the band gap and the permittivities, and pydefect 0.10.1 for the correction"}, "notes": ["Charges from +1 to −1 were calculated, in a supercell of 96 atoms whose images lie 10.3 Å apart. There, at one mean-value k-point, away from Γ, VASP relaxed twelve defect structures with PBEsol, and then, with r²SCAN, the best at each charge that the defect held. A relaxation stops, often at its first step in the second functional, once it is predicted to gain under 4 meV more in the first or 8 meV in the second, and that gain is counted. One that runs out of steps may have up to 50 meV left. The size correction (after Kumagai and Oba) uses a static permittivity of 11.3 to 11.4 by axis. Of two sites it is on the one that is lowest at a charge of +1, by 0.06 eV in PBEsol. Its other charges were started only there, and on another site its levels may differ.", "Only the nearest neighbours are listed, so longer bonds may be left out.", "The remaining notes are on the crystal's structure and ground state.", "The gap in r²SCAN is typically 20 to 30% too narrow, by our tests."], "caution": "Some of these results are doubtful; see the notes after them.", "structure": {"cell": {"a": 5.164, "b": 8.94, "c": 5.163, "beta": 109.51}, "sites": [["Mg", "2a", 0, 0, 0], ["Mg", "4g", 0, 0.3346, 0], ["Mg", "4h", 0, 0.1669, 0.5], ["Zn", "2d", 0, 0.5, 0.5], ["O", "4i", 0.2467, 0, 0.7535], ["O", "8j", 0.2472, 0.1687, 0.2479]], "relaxed_in": "r²SCAN", "starting_structure": "a calculated one from the Alexandria database"}, "values": {"host_band_gap_eV": 5.5, "stable_charges": [1, 0], "further_charges_may_be_stable": true, "transition_levels": [{"charges": "+1/0", "above_valence_band_eV": null, "below_conduction_band_eV": null}]}, "ground_state": {"method": "r²SCAN", "program": "our DFT code", "energy_above_hull_meV_per_atom": 15, "magnetic_order": "none"}, "notes_on_the_results": {"notes": ["VASP then ran HSE06 on two of the defect's structures and on the perfect cell, with the atoms held. Those are the states that were stable in r²SCAN or might become so, and the hybrid hasn't tested any other charge. The valence-band top is the perfect cell's highest level, moved by r²SCAN's step from its k-point to the true top, and the gap of 5.5 eV is HSE06's by our DFT code.", "As the Fermi level rises through the gap, the defect's charge goes from +1 to 0. (+1/0) isn't settled: at a charge of 0, the study in r²SCAN, with self-interaction taken out, traps its electron, and the hybrid binds it less than that study does, and by under 0.6 eV if at all, on a structure from that study. It isn't known whether the defect can turn negative.", "Counting from the valence-band top, the study from r²SCAN's energies, in the same gap, has (+1/0) at 4.93 eV. That study's energy at a charge of 0 isn't plain r²SCAN's, whose self-interaction tends to spread a carrier. The trapped electron's energy is taken from its orbital, as calculated in the same structure without that carrier. Not all of that study's levels are settled.", "At a charge of +1, it has 5 Mg at 2.11 to 2.22 Å and 1 Zn at 2.37 Å, where O had 5 Mg at 2.10 Å and 1 Zn at 2.13 Å.", "With self-interaction taken out, the study in r²SCAN traps an electron 0.57 eV from the conduction-band bottom, at a charge of 0. Methods can differ by half an eV or more on such a carrier, even on one structure.", "These further numbers aren't settled. A state at a charge of 0 isn't counted, since a carrier is bound less than in r²SCAN with its self-interaction taken out. If it is counted, then by HSE06's own states, at +1 and 0, (+1/0) lies 0.16 eV inside the conduction band.", "No starting structure put a second electron into the first one's distortion, so a state with two may lie lower than any here, which would deepen its level or add one.", "HSE06 often makes so wide a gap too narrow, by a few tenths of an eV or, in the widest, by over 2 eV, so levels may lie further from one edge or both than is given, and one just inside the true gap may be missed."], "on_the_method": {"known_error": "Twenty donors' levels were 0.13 eV from measured ones on average, but the eight deeper than 0.1 eV were 0.3 off and the worst 1.2."}}, "run_times": {"this_property": ["Our DFT code, r²SCAN single point (12 atoms, 84 k-points): 6 s on 4 vCPUs (AMD EPYC).", "Our DFT code, HSE06 single point with band energies (12 atoms, 60 k-points, bands at 2 k-points): 35 s on 16 vCPUs (AMD EPYC).", "Our DFT code, r²SCAN single point with band energies (12 atoms, 192 k-points, bands at 4 k-points): 11 s on 4 vCPUs (AMD EPYC).", "Our DFT code, r²SCAN DFPT Γ-point phonons, permittivity and Born charges with their ground state (12 atoms, 84 k-points, further k-points of its own for the field's response): 22 s on 16 vCPUs (AMD EPYC).", "pydefect, finite-size charge corrections, 16 runs: 2 to 3 s each on 4 vCPUs, summing to 33 s.", "Its runs, timed or not, include those on the perfect crystal, and the semilocal search for the defect's structures."]}}